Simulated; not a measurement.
{"formula": "K2ZnNiF6", "space_group": "Fm-3m", "property": "band gap", "method": {"name": "HSE06, without phonons or spin–orbit coupling", "program": "dft", "known_error": "In our tests on 44 magnetic insulators of 3d metals, HSE06 missed the measured gap, mostly an edge of absorption, by 0.7 eV on average, and was usually too wide."}, "notes": ["Whether the gap is direct is judged in the zone of the magnetic cell, which is twice as large as the crystal's primitive cell and folds its bands.", "Excitations within a partly filled d shell can absorb light far below this gap.", "The remaining notes are on the crystal's structure and ground state.", "r²SCAN+U can choose the wrong magnetic order, or give one to a crystal that really has none."], "caution": "The crystal's structure or ground state is in some doubt; see the notes after the results.", "structure": {"cell": {"a": 8.056}, "sites": [["K", "8c", 0.25, 0.25, 0.25], ["Zn", "4a", 0, 0, 0], ["Ni", "4b", 0.5, 0.5, 0.5], ["F", "24e", 0.2509, 0, 0]], "relaxed_in": "r²SCAN+U (U = 2.4 eV on Ni)", "starting_structure": "a calculated one from the Alexandria database"}, "values": {"band_gap_eV": 6.07, "gap_type": "indirect", "least_direct_gap_eV": 6.21, "sizes_of_the_largest_moments_within_atomic_spheres_μB": {"Ni": 1.76}}, "ground_state": {"method": "r²SCAN+U", "program": "dft", "energy_above_hull_meV_per_atom": 3, "band_gap_eV": 4.58, "magnetic_order": "antiferromagnetic"}, "notes_on_the_results": {"notes": ["The remaining notes are on the crystal's structure and ground state.", "In rougher runs, whose k-points may differ, another magnetic order lies only 1.0 meV per Ni above the one that is given, and has a gap in r²SCAN+U that is about 0.4 eV wider."]}, "run_times": {"this_property": ["HSE06 single point (20 atoms, 32 k-points, spin-polarised): 20 s on 16 vCPUs (AMD EPYC)."]}}